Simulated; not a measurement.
{"formula": "TiCrC", "space_group": "P-62m", "property": "relaxed structure and formation energy", "method": {"name": "r²SCAN", "program": "dft", "known_error": "On magnetic metals in our tests, it missed measured formation enthalpies by 0.08 eV per atom and volumes by 2% on average. Its competing phases and elements may have used any of our builds. Put on one zero, their energies agreed within 0.13 meV per atom in nine of ten, but about one magnetic run in fifty ended in another state."}, "notes": ["The hull is built from a list of measured and predicted phases of these elements, in the same method. Most of those were relaxed by a learned potential and then loosely by DFT, which in a few left the potential's cell as it was.", "In our tests the cohesive energies of 22 transition metals missed by 0.4 eV per atom on average, and a compound carries its elements' errors in proportion.", "The states at the Fermi level are averaged over about 0.1 eV.", "A label such as C1 counts that element's sites, in the structure's order.", "Our list of phases has no other structure of this formula, so none was compared.", "r²SCAN puts the magnetic metals Cr, Fe and Co too low in energy beside many of their compounds, so one that has been made can seem unstable, most of all where that element is among its competing phases. In our tests, the formation energies of CoSb, Co₂P, Zr₂Co, HfCo₂, FeGe, FeSi and Cr₃Si lay about 0.1 to 0.2 eV per atom above measured ones, but those of Pt's alloys with Cr or Fe (CrPt₃, FePt, FePt₃ and Fe₃Pt) lay about as far below.", "r²SCAN can give a metal moments that are too large, or that the real one lacks, and can choose the wrong order."], "values": {"formation_energy_eV_per_atom": -0.353, "energy_above_hull_meV_per_atom": 300, "cohesive_energy_eV_per_atom": 5.62, "band_gap_eV": 0.0, "states_at_fermi_level_per_eV_per_atom": 0.21, "unenhanced_sommerfeld_coefficient_mJ_per_K2_per_mol_of_atoms": 0.5, "density_g_per_cm3": 6.09, "volume_Å3_per_atom": 10.16, "magnetic_order": "ferromagnetic", "kind_of_order_is_decided_in_this_method": true, "net_moment_μB_per_formula_unit": 1.28, "dimensions_of_bonding": 3, "is_polar": false, "nearest_neighbours_Å": {"Cr–C": 2.11, "Ti–C": 2.34}, "neighbours": {"Ti": "5 C (4 at 2.34 and 1 at 2.41 Å), 6 Cr (2 at 2.52 and 4 at 2.60 Å) and 6 Ti (2 at 3.05 and 4 at 3.08 Å)", "Cr": "4 C (2 at 2.11 and 2 at 2.25 Å), 6 Ti (2 at 2.52 and 4 at 2.60 Å) and 4 Cr (2 at 2.53 and 2 at 3.05 Å) [CrC₄ tetrahedron, angles 92 to 117°]", "C1": "6 Cr at 2.11 Å and 3 Ti at 2.41 Å [CCr₆Ti₃ tricapped trigonal prism]", "C2": "3 Cr at 2.25 Å and 6 Ti at 2.34 Å"}, "lowest_mixture_of_other_formulas": [{"formula": "TiC", "space_group": "Fm-3m", "share_of_atoms": 0.667, "formation_energy_eV_per_atom": -0.98, "structure_is_from": "the Materials Project"}, {"formula": "Cr", "share_of_atoms": 0.333}], "energy_above_that_mixture_meV_per_atom": 300}, "structure": {"cell": {"a": 5.886, "c": 3.047}, "sites": [["Ti", "3f", 0.4095, 0, 0], ["Cr", "3g", 0.7516, 0, 0.5], ["C", "1a", 0, 0, 0], ["C", "2d", "1/3", "2/3", 0.5]], "relaxed_in": "r²SCAN", "before_relaxation": {"source": "a guess, made by putting other elements into a known structure and scaling its cell", "space_group": "P-62m", "cell": {"a": 5.553, "c": 3.422}, "sites": [["Ti", "3f", 0.4351, 0, 0], ["Cr", "3g", 0.7572, 0, 0.5], ["C", "1a", 0, 0, 0], ["C", "2d", "1/3", "2/3", 0.5]]}}, "notes_on_the_results": {"notes": ["DFT reaches this structure both by itself and after a learned potential has taken the relaxation's first steps. No distortion of lower symmetry was looked for, except any that an order of spins or orbitals brings, so the crystal may be unstable against one.", "Through its 5 C, Ti shares edges with 6 Ti and 6 Cr, and corners with 10 Ti (Ti–C–Ti 120 to 135°) and 6 Cr. Through its 4 C, Cr shares edges with 6 Ti and 2 Cr, and corners with 6 Ti and 10 Cr (Cr–C–Cr 92 to 139°).", "The formation energy is relative to ω-Ti (lower in r²SCAN than its usual form), antiferromagnetic bcc Cr and graphite.", "Its electrons could fill whole bands, but these overlap the next by at least 0.89 eV."]}, "run_times": {"relaxation_and_ground_state": ["The learned potential PET-OMat, first guess at the structure, which DFT may not use (9 atoms): 11 s on 4 vCPUs (Intel Xeon).", "r²SCAN single point, 13 runs: from 9 s (9 atoms, 112 k-points, spin-polarised) to 34 s (18 atoms, 294 k-points, spin-polarised, light settings) on 4 vCPUs (AMD EPYC), summing to 4.0 min.", "r²SCAN single point, 12 runs (spin-polarised): from 7 s (18 atoms, 7×7×7 k-mesh, light settings) to 35 s (18 atoms, 576 k-points) on 16 vCPUs (AMD EPYC), summing to 4.3 min.", "r²SCAN relaxation, 3 runs (spin-polarised): from 11 s (9 atoms, 588 k-points, 7 steps) to 38 s (18 atoms, 240 k-points, 6 steps) on 16 vCPUs (AMD EPYC), summing to 82 s.", "r²SCAN relaxation, 2 runs (9 atoms, spin-polarised): 14 s (225 k-points, 2 steps) and 26 s (200 k-points, 7 steps) on 4 vCPUs (AMD EPYC).", "r²SCAN single point, 3 runs (9 atoms, spin-polarised, light settings): from 54 s (588 k-points) to 7.1 min (637 k-points) on 4 vCPUs (AMD EPYC), summing to 8.9 min.", "r²SCAN single point, 5 runs (spin-polarised, light settings): from 2.1 min (9 atoms, 588 k-points) to 4.1 min (18 atoms, 384 k-points) on 16 vCPUs (AMD EPYC), summing to 15 min.", "r²SCAN relaxation, with its SCF unconverged (18 atoms, 294 k-points, spin-polarised, 2 steps): 8.3 min on 16 vCPUs (AMD EPYC).", "r²SCAN relaxation (18 atoms, 294 k-points, spin-polarised, 2 steps): 7.3 min on 16 vCPUs (AMD EPYC).", "r²SCAN single point with band energies (9 atoms, 1,296 k-points, bands at 212 k-points, spin-polarised): 20 s on 16 vCPUs (AMD EPYC).", "Together these used 11 vCPU-hours."]}}